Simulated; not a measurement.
{"film": "amorphous In–Ga oxide (In:Ga = 1:2)", "defect": "an oxygen vacancy", "method": "Plane-wave PAW DFT in VASP 6.6.1, with the potentials In_d, Ga_d_GW, Zn, O and H, at 450 eV, in a periodic amorphous cell of about 72 metal atoms, made self-consistent at the one k-point (¼, ¼, ¼). Each run begins with a rough one in PBEsol, which in a charged cell gives a BRMIX warning, as it starts from neutral atoms. Every run is a single point at a structure that r²SCAN relaxed in our DFT code, in a cell that a learned potential had quenched. A defect's structure is a minimum from a search about one site. It needn't be the lowest there, nor its charge the stable one. The cell has one defect for about 100 O, and a uniform background cancels any charge. Its O are matched to the perfect film's by the least movement, which also names any vacant site, and a distance from the defect is from the nearest of that site and its H. r²SCAN and LAK are meta-GGAs, and HSE06 is a screened hybrid. A hyperfine coupling, as ESR or ENDOR sees it, is between the cell's one unpaired electron and a nucleus, with the atoms at rest, scalar relativity and no spin–orbit coupling. It has an isotropic (Fermi contact) part and a dipolar one, and its principal values include both. The core's polarisation is included for O, and left out for the metals. The nuclear g-factors are 5.586 for ¹H, −0.758 for ¹⁷O, 1.231 for ¹¹⁵In, 1.344 for ⁶⁹Ga and 0.350 for ⁶⁷Zn, from PySCF's table. An atom's spin is that within its own sphere, so the atoms' spins add up to less than one, and H's small sphere holds only about 37% of a neutral H atom's. The spread is the share of the atoms over which the spin lies, by the participation ratio of their spins' sizes. The pattern's standard deviation is that in field of all the ESR lines together, resolved splittings included, from the couplings of all the cell's In, Ga and H, taken as those isotopes, over all directions, at a g of 2 and in a much greater field. It isn't one line's width, and where one nucleus gives most of it, ESR may see separate lines. In, Ga and Zn count as bonded to O within 2.65, 2.35 and 2.5 Å, and to H within 2.45, 2.2 and 2.25, and H to O within 1.3.", "film's_making": "The film is modelled by 8 cubic, periodic and stoichiometric cells of 180 atoms, with no surface and no hydrogen of their own. A learned potential cooled each from a melt, at 10 K/ps from 1,900 to 700 K, at no pressure. r²SCAN relaxed the cells to zero pressure, though a cube keeps a shear stress of about 1 GPa, and aged them: it put a vacancy (neutral, and +2) or a proton at each O, or a hydride beside each metal atom, relaxed, undid that and relaxed again, and kept any form that was over 0.04 eV lower with no O–O or metal–metal bond. A wider search can still find lower ones. A sputtered or ALD film isn't made so, and its structure may differ.", "known_errors": "Such a form is almost never the stable one, and many sites have none. Of about 2,100, 99% lay over the mean of the two neighbouring charges in HSE06, and a neutral H atom by 1.7 to 3.2 eV. In eight small radicals in r²SCAN, each element's largest principal values were on average within 3% of those of PySCF with all electrons. In another, whose spin lies in a p orbital of O, r²SCAN's isotropic part there was 50% too large, and HSE06's 4%. At a Zn with spin in its d shell, the core's term that is left out can exceed the isotropic coupling. In six defects' cells in r²SCAN, four k-points moved the largest isotropic coupling by at most 3%, though in three the gap closed, so a larger cell, which wasn't tried, might not hold the electron so. LAK's and HSE06's values are at r²SCAN's structure, and would differ at their own. No second code has repeated a film.", "lab_check": "Against the largest principal values at ten nuclei, of interstitial Zn in ZnSe, H in CaF₂, muonium in MgO and the radicals ZnH, GaO and InO, HSE06's median miss was 5%, with eight within 30%, which passes our bars of 15% and three quarters. r²SCAN's was 5%, and LAK's 6%. But the only Ga and In among them, in GaO and InO, were 46 and 68% too small in HSE06, 30 and 44% in r²SCAN, and 10 and 12% in LAK. We found no measured coupling of a vacancy, or in a film.", "series": "Hyperfine couplings: oxygen vacancies in amorphous In–Ga oxide (In:Ga = 1:2)", "cell": {"name": "cell 6, site 160", "atoms_with_no_defect": "In24 Ga48 O108", "side_Å": 13.07, "film's_density_g/cm³": 5.82}, "charge": "+1", "metals_about_the_vacant_site_in_the_perfect_film": "InGa3", "atoms_within_4_Å_of_the_defect_or_described_below,_by_their_numbers_in_this_cell,_xyz_in_Å": "the vacant site: 0.00 0.00 0.00; Ga 64: -0.32 1.12 -1.36; Ga 47: -0.83 0.35 1.60; O 120: 1.46 0.10 -1.38; Ga 52: 2.30 0.07 0.22; O 132: -1.14 -0.58 -1.95; O 89: 1.82 1.22 1.56; O 110: 0.08 -2.65 0.75; In 23: -0.70 -2.44 -1.18; O 121: 0.54 2.76 -0.51; O 141: -2.18 1.64 -1.12; O 127: 0.10 -0.50 2.96; O 74: -0.81 2.21 1.97; O 163: -2.56 -0.15 1.74; Ga 27: 0.82 2.74 1.31; O 81: 2.85 -1.46 1.05; O 112: 0.09 1.65 -3.13; Ga 46: 1.90 -1.10 -2.91; O 156: 0.96 -2.63 -2.43; In 2: -3.16 -0.07 -2.09; In 21: -3.44 0.33 3.66; Ga 62: -2.24 3.16 2.83", "electrons": "one more than O²⁻, OH⁻, H⁻ and H₂ need", "spin's_spread": {"r²SCAN": 0.036, "LAK": 0.036, "HSE06": 0.031}, "atom_with_the_most_spin_in_its_sphere": {"r²SCAN": "Ga 47", "LAK": "Ga 47", "HSE06": "Ga 47"}, "nuclei,_which_are_any_H_and_the_atoms_with_the_most_spin_or_contact_density": [{"nucleus": "⁶⁹Ga of atom 47", "neighbours": "O at 1.80, 1.86 and 1.89 Å; nearest metal Ga at 2.92 Å", "from_the_defect_Å": 1.84, "in_the_perfect_film": "O at 1.80, 1.83, 1.86 and 1.90 Å; nearest metal Ga at 3.09 Å", "moved_from_there_Å": 0.11, "spin_in_s,_p_and_d": {"r²SCAN": "0.110 0.112 0.007", "LAK": "0.112 0.112 0.006", "HSE06": "0.113 0.116 0.009"}, "isotropic_coupling_MHz": {"r²SCAN": 2123, "LAK": 2187, "HSE06": 2160}, "principal_values_MHz": {"r²SCAN": [2051, 2053, 2266], "LAK": [2110, 2112, 2340], "HSE06": [2084, 2086, 2308]}}, {"nucleus": "¹⁷O of atom 74", "neighbours_(and_how_many_O_each_metal_has)": "Ga at 1.83 Å (4 O), Ga at 1.89 Å (3 O), Ga at 1.92 Å (5 O)", "from_the_defect_Å": 3.07, "in_the_perfect_film": "Ga at 1.86 Å (4 O), Ga at 1.92 Å (5 O), Ga at 1.95 Å (5 O)", "moved_from_there_Å": 0.23, "spin_in_s,_p_and_d": {"r²SCAN": "0.005 0.042 0.000", "LAK": "0.005 0.044 0.000", "HSE06": "0.005 0.042 0.000"}, "isotropic_coupling_MHz": {"r²SCAN": -45.5, "LAK": -47.4, "HSE06": -46.7}, "principal_values_MHz": {"r²SCAN": [-36.3, -36.7, -63.4], "LAK": [-38.5, -38.7, -65.0], "HSE06": [-37.5, -38.0, -64.7]}}, {"nucleus": "⁶⁹Ga of atom 64", "neighbours": "O at 1.89, 1.95, 1.98, 2.03 and 2.05 Å; nearest metal Ga at 3.02 Å", "from_the_defect_Å": 1.79, "in_the_perfect_film": "O at 1.86, 1.87, 1.90 and 1.94 Å; nearest metal Ga at 3.00 Å", "moved_from_there_Å": 0.22, "spin_in_s,_p_and_d": {"r²SCAN": "0.018 0.020 0.009", "LAK": "0.016 0.018 0.009", "HSE06": "0.019 0.022 0.010"}, "isotropic_coupling_MHz": {"r²SCAN": 344, "LAK": 311, "HSE06": 344}, "principal_values_MHz": {"r²SCAN": [326, 327, 380], "LAK": [292, 292, 350], "HSE06": [325, 325, 381]}}, {"nucleus": "¹⁷O of atom 163", "neighbours_(and_how_many_O_each_metal_has)": "Ga at 1.80 Å (3 O), Ga at 1.84 Å (4 O), In at 2.17 Å (6 O)", "from_the_defect_Å": 3.1, "in_the_perfect_film": "Ga at 1.80 Å (4 O), Ga at 1.84 Å (4 O), In at 2.21 Å (6 O)", "moved_from_there_Å": 0.08, "spin_in_s,_p_and_d": {"r²SCAN": "0.005 0.034 0.000", "LAK": "0.005 0.038 0.000", "HSE06": "0.005 0.033 0.000"}, "isotropic_coupling_MHz": {"r²SCAN": -41.8, "LAK": -43.2, "HSE06": -41.6}, "principal_values_MHz": {"r²SCAN": [-34.5, -34.8, -56.2], "LAK": [-35.6, -35.7, -58.3], "HSE06": [-34.2, -34.7, -55.8]}}, {"nucleus": "¹¹⁵In of atom 21", "neighbours": "O at 2.08, 2.09, 2.14, 2.17, 2.21 and 2.34 Å; nearest metal Ga at 2.85 Å", "from_the_defect_Å": 5.03, "in_the_perfect_film": "O at 2.09, 2.10, 2.15, 2.20, 2.21 and 2.30 Å; nearest metal Ga at 2.85 Å", "moved_from_there_Å": 0.05, "spin_in_s,_p_and_d": {"r²SCAN": "0.004 0.001 0.001", "LAK": "0.004 0.001 0.001", "HSE06": "0.004 0.001 0.001"}, "isotropic_coupling_MHz": {"r²SCAN": 120, "LAK": 98, "HSE06": 100}, "principal_values_MHz": {"r²SCAN": [118, 118, 124], "LAK": [96, 96, 102], "HSE06": [98, 98, 104]}}, {"nucleus": "⁶⁹Ga of atom 62", "neighbours": "O at 1.89, 1.91, 1.92, 1.95 and 1.96 Å; nearest metal Ga at 2.93 Å", "from_the_defect_Å": 4.8, "in_the_perfect_film": "O at 1.89, 1.91, 1.92, 1.98 and 1.99 Å; nearest metal Ga at 2.94 Å", "moved_from_there_Å": 0.2, "spin_in_s,_p_and_d": {"r²SCAN": "0.002 0.002 0.001", "LAK": "0.002 0.002 0.001", "HSE06": "0.002 0.002 0.001"}, "isotropic_coupling_MHz": {"r²SCAN": 46.5, "LAK": 41.1, "HSE06": 41.8}, "principal_values_MHz": {"r²SCAN": [44.5, 44.8, 50.3], "LAK": [39.0, 39.2, 45.2], "HSE06": [39.8, 40.0, 45.6]}}], "ESR_pattern's_standard_deviation_mT": {"whole": {"r²SCAN": 87.3, "LAK": 89.1, "HSE06": 88.3}, "without_the_nucleus_that_adds_most": {"r²SCAN": 20.3, "LAK": 17.1, "HSE06": 18.2}}, "run_times": ["r²SCAN single point with spin, and hyperfine couplings, in VASP (179 atoms): 1,808 s on 16 vCPUs (AMD EPYC).", "LAK single point with spin, and hyperfine couplings, in VASP (179 atoms): 2,453 s on 16 vCPUs (AMD EPYC).", "HSE06 single point with spin, and hyperfine couplings, in VASP (179 atoms): 3,211 s on 32 vCPUs (AMD EPYC)."]}